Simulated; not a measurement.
{"material": "SrHfO₃/Y₀.₅Bi₀.₅Sc₀.₂₅In₀.₇₅O₃ on PbHf₀.₇₅Ti₀.₂₅O₃(001)", "family": "junctions of perovskite oxides", "design": {"substrate": "PbHf0.75Ti0.25O3", "face": "001", "first": "SrHfO3", "second": "Y0.5Bi0.5Sc0.25In0.75O3"}, "junction": "SrHfO₃/Y₀.₅Bi₀.₅Sc₀.₂₅In₀.₇₅O₃ on PbHf₀.₇₅Ti₀.₂₅O₃(001)", "structure": "perovskite", "substrate": "PbHf₀.₇₅Ti₀.₂₅O₃", "face": "(001)", "method": {"program": "dft", "version": "0.2.0 for most permittivities and relaxations of superlattices", "settings": "PAW at 520 eV. Each layer is relaxed in r²SCAN as a strained bulk crystal. Its band edges are those of a dielectric-dependent hybrid, which is PBE0 with its share of exact exchange set once to the inverse of the layer's electronic permittivity in r²SCAN. r²SCAN adds the shifts from a finer k-mesh and from spin–orbit coupling. The potentials at the atoms of an r²SCAN superlattice line up the two layers, whose middles are held while the interfaces relax, and the barriers are the mean of its two interfaces'."}, "check_against_measurements": {"summary": "The barrier for holes was compared with five measured junctions (Schafranek et al., 2011; Treske et al., 2015; Baniecki et al., 2017; Kim et al., 2019; Hoffmann et al., 2026), which are too few for a verdict. Two of the five are photoemission values that their authors think 0.3 and 0.4 eV too small, and two more junctions were left out since laboratories disagree. Its mean error was 0.58 eV in a value, more than the measured values' mean size of 0.34 eV, and 0.43 eV in a change between two junctions, which beats predicting no change (0.73 eV) only through one of the five. Two barriers calculated as 1.1 eV were measured as 0.16 and 0.30 eV, and one calculated as −0.54 eV as 0.15 eV. HSE06, which hadn't been chosen beforehand, did better on the same five, with 0.37 eV in a value and 0.16 eV in a change. The barrier for electrons did worse than predicting no change, with a mean error of 1.2 eV on six junctions, whose values were derived from valence offsets and gaps, or from tunnelling fits that their authors call underestimates (Kim et al., 2017 and 2019; Cho et al., 2021). Alloys and the gaps are unchecked.", "properties": {"barrier for holes": {"bar": "missed, with too few cases, an error in a change of 0.43 eV, against a bar of 0.35 and 0.73 for predicting no change, and an error in a value of 0.58 eV, against a bar of 0.17", "least_change_taken_as_resolved": "0.75 eV"}}, "failed": {"barrier for electrons": "an error in a change of 0.83 eV, against a bar of 0.13 and 0.27 for predicting no change"}}, "warnings": "An alloy is one small ordered cell, the interfaces are undoped, and the atoms don't vibrate. Whether a layer could be grown, or would relax its strain, separate or take another structure, is untested. Each bulk layer keeps a centre of inversion, so a ferroelectric is calculated unpolarised. The superlattice's free planes can polarise. In five junctions with a titanate, barring their moves in the plane changed the r²SCAN line-up by up to 0.05 eV. Relaxed in the DFT code's r²SCAN, eleven alloys' lattice constants lay from 0.1% below to 0.8% above the interpolated ones, so an alloy's strains can be out by that much. Two B cations in equal amounts are in rock-salt order, whose gap may be far from a random alloy's. The layers share an AO plane at one interface and a BO₂ plane at the other, and the barriers are the mean of the two. Those planes leave no charge even where the cations' valences differ, so any electron gas is left out.", "definitions": "The barrier for electrons is the second layer's conduction edge less the first's, and that for holes is the first's valence edge less the second's. Of the four methods, the last is the result, and the only one that the check against measurements speaks of. The substrate only sets the lattice in the plane. Strain is positive under tension, against a lattice that in an alloy is interpolated linearly between calculated ones.", "barriers_from_the_first_layer_into_the_second_eV": {"r²SCAN": {"electrons": -0.183, "holes": -0.882}, "HSE06": {"electrons": -0.302, "holes": -1.11}, "dielectric-dependent hybrid": {"electrons": -0.455, "holes": -1.338}, "that hybrid with spin–orbit coupling": {"electrons": -0.975, "holes": -1.287}}, "calculated_alignment": "straddling (type I)", "layers": [{"material": "SrHfO₃", "is_an_ordered_model_of_an_alloy": false, "strains_along_the_cell_vectors_in_the_plane_percent": [-0.5, -0.5], "principal_strains_in_the_plane_percent": [-0.5, -0.5], "strain_along_the_growth_percent": 0.27, "mean_bonds_A": {"Hf–O": 2.079}, "mean_B_O_B_angles_degrees": {"in the plane": 157.1, "across the plane": 158.2}, "electronic_permittivity_r2scan": 4.08, "share_of_exact_exchange": 0.245, "orbitals_of_the_edges_r2scan": {"valence": {"O 2p": 0.979, "Hf 5p": 0.009, "Hf 4f": 0.009}, "conduction": {"O 2p": 0.024, "Hf 5d": 0.976}}, "gap_eV": {"r²SCAN": 4.731, "HSE06": 5.812, "dielectric-dependent hybrid": 6.512, "that hybrid with spin–orbit coupling": 6.412}, "structure_before_relaxing_A": {"symbols": ["O", "O", "O", "O", "O", "O", "O", "O", "O", "O", "O", "O", "Hf", "Hf", "Hf", "Hf", "Sr", "Sr", "Sr", "Sr"], "cell": [[5.751, 0.0, 0.0], [0.0, 5.751, 0.0], [0.0, 0.0, 8.198706]], "positions": [[1.293975, 1.581525, -0.204972], [4.169475, 1.293975, 0.204972], [1.581525, 4.457025, -0.204972], [4.457025, 4.169475, 0.204972], [0.287545, 0.0, 2.049677], [2.587955, 2.8755, 2.049677], [1.293975, 1.581525, 4.304325], [4.169475, 1.293975, 3.894382], [1.581525, 4.457025, 4.304325], [4.457025, 4.169475, 3.894382], [-0.287545, 0.0, 6.14903], [3.163045, 2.8755, 6.14903], [0.0, 0.0, 0.0], [2.8755, 2.8755, 0.0], [0.0, 0.0, 4.099353], [2.8755, 2.8755, 4.099353], [2.8755, 0.0, 2.049677], [0.0, 2.8755, 2.049677], [2.8755, 0.0, 6.14903], [0.0, 2.8755, 6.14903]]}, "structure_after_relaxing_A": {"symbols": ["O", "O", "O", "O", "O", "O", "O", "O", "O", "O", "O", "O", "Hf", "Hf", "Hf", "Hf", "Sr", "Sr", "Sr", "Sr"], "cell": [[5.751, 0.0, 0.0], [0.0, 5.751, 0.0], [0.0, 0.0, 8.195803]], "positions": [[1.230827, 1.645283, 7.907064], [4.106327, 1.230217, 0.288739], [1.644673, 4.520783, 7.907064], [4.520173, 4.105717, 0.288739], [0.385629, 0.08407, 2.048951], [2.489871, 2.95957, 2.048951], [1.230827, 1.645283, 4.386641], [4.106327, 1.230217, 3.809162], [1.644673, 4.520783, 4.386641], [4.520173, 4.105717, 3.809162], [5.365371, -0.08407, 6.146852], [3.261129, 2.79143, 6.146852], [0.0, 0.0, 0.0], [2.8755, 2.8755, 0.0], [0.0, 0.0, 4.097901], [2.8755, 2.8755, 4.097901], [2.903399, -0.150248, 2.048951], [-0.027899, 2.725252, 2.048951], [2.847601, 0.150248, 6.146852], [0.027899, 3.025748, 6.146852]]}}, {"material": "Y₀.₅Bi₀.₅Sc₀.₂₅In₀.₇₅O₃", "is_an_ordered_model_of_an_alloy": true, "strains_along_the_cell_vectors_in_the_plane_percent": [0.74, 0.74], "principal_strains_in_the_plane_percent": [0.74, 0.74], "strain_along_the_growth_percent": -0.7, "mean_bonds_A": {"In–O": 2.177, "Sc–O": 2.12}, "mean_B_O_B_angles_degrees": {"in the plane": 140.3, "across the plane": 135.8}, "electronic_permittivity_r2scan": 5.03, "share_of_exact_exchange": 0.199, "orbitals_of_the_edges_r2scan": {"valence": {"O 2p": 0.824, "Y 4d": 0.017, "Bi 6s": 0.139, "Bi 6p": 0.009}, "conduction": {"O 2s": 0.133, "O 2p": 0.154, "In 5s": 0.068, "In 5p": 0.056, "Sc 3d": 0.067, "Y 5s": 0.022, "Y 4d": 0.102, "Bi 6s": 0.005, "Bi 6p": 0.385}}, "gap_eV": {"r²SCAN": 3.665, "HSE06": 4.4, "dielectric-dependent hybrid": 4.719, "that hybrid with spin–orbit coupling": 4.15}, "structure_before_relaxing_A": {"symbols": ["O", "O", "O", "O", "O", "O", "O", "O", "O", "O", "O", "O", "In", "In", "In", "Sc", "Y", "Bi", "Y", "Bi"], "cell": [[5.751, 0.0, 0.0], [0.0, 5.751, 0.0], [0.0, 0.0, 8.038569]], "positions": [[1.293975, 1.581525, -0.200958], [4.169475, 1.293975, 0.200958], [1.581525, 4.457025, -0.200958], [4.457025, 4.169475, 0.200958], [0.287559, 0.0, 2.009642], [2.587941, 2.8755, 2.009642], [1.293975, 1.581525, 4.220242], [4.169475, 1.293975, 3.818327], [1.581525, 4.457025, 4.220242], [4.457025, 4.169475, 3.818327], [-0.287559, 0.0, 6.028927], [3.163059, 2.8755, 6.028927], [0.0, 0.0, 0.0], [2.8755, 2.8755, 0.0], [0.0, 0.0, 4.019285], [2.8755, 2.8755, 4.019285], [2.8755, 0.0, 2.009642], [0.0, 2.8755, 2.009642], [2.8755, 0.0, 6.028927], [0.0, 2.8755, 6.028927]]}, "structure_after_relaxing_A": {"symbols": ["O", "O", "O", "O", "O", "O", "O", "O", "O", "O", "O", "O", "In", "In", "In", "Sc", "Y", "Bi", "Y", "Bi"], "cell": [[5.751, 0.0, 0.0], [0.0, 5.751, 0.0], [-0.003285, 0.013219, 8.01728]], "positions": [[1.10108, 1.771398, 7.433772], [3.89293, 1.046422, 0.501454], [1.854786, 4.717797, 7.515826], [4.646636, 3.992821, 0.583509], [0.788487, 0.233706, 2.009932], [2.152956, 3.237915, 2.035725], [1.146416, 1.778859, 4.547555], [3.875848, 1.085498, 3.535098], [1.871868, 4.678721, 4.482183], [4.601299, 3.98536, 3.469725], [4.959229, -0.220487, 6.007349], [3.59476, 2.526304, 5.981556], [-0.0, -0.0, -0.0], [2.8755, 2.8755, 0.0], [-0.001642, 0.00661, 4.00864], [2.873858, 2.88211, 4.00864], [2.936205, -0.301347, 2.024546], [-0.069692, 2.659843, 2.027374], [2.81151, 0.314566, 5.992735], [0.066407, 3.104376, 5.989907]]}}], "superlattice": {"thicknesses_A": {"SrHfO₃": 22.5, "Y₀.₅Bi₀.₅Sc₀.₂₅In₀.₇₅O₃": 26.1}, "atoms_held": [1, 3, 6, 8, 11, 14, 17, 20, 23, 26, 29, 31, 34, 36, 39, 42, 45, 48, 51, 53, 56, 59, 63, 66, 70, 73, 76, 79, 82, 85, 89, 92, 95, 98, 102, 105, 108, 111, 115, 118], "structure_before_relaxing_A": {"symbols": ["O", "O", "O", "O", "O", "O", "O", "O", "O", "O", "O", "O", "O", "O", "O", "O", "O", "O", "O", "O", "O", "O", "O", "O", "O", "O", "O", "O", "O", "O", "O", "O", "O", "Hf", "Hf", "Hf", "Hf", "Hf", "Hf", "Hf", "Hf", "Hf", "Hf", "Hf", "Sr", "Sr", "Sr", "Sr", "Sr", "Sr", "Sr", "Sr", "Sr", "Sr", "Sr", "O", "O", "O", "O", "O", "O", "O", "O", "O", "O", "O", "O", "O", "O", "O", "O", "O", "O", "O", "O", "O", "O", "O", "O", "O", "O", "O", "O", "O", "O", "O", "O", "O", "O", "O", "O", "O", "O", "O", "In", "In", "In", "In", "In", "In", "In", "In", "In", "In", "Sc", "Sc", "Sc", "Y", "Y", "Y", "Bi", "Bi", "Bi", "Y", "Y", "Y", "Y", "Bi", "Bi", "Bi"], "cell": [[5.751, 0.0, 0.0], [0.0, 5.751, 0.0], [-0.010676, 0.042962, 48.594618]], "positions": [[1.220151, 1.688245, 48.305879], [1.230827, 1.645283, 7.907064], [1.230827, 1.645283, 16.102867], [4.106327, 1.230217, 8.484542], [4.106327, 1.230217, 16.680345], [1.633997, 4.563745, 48.305879], [1.644673, 4.520783, 7.907064], [1.644673, 4.520783, 16.102867], [4.520173, 4.105717, 8.484542], [4.520173, 4.105717, 16.680345], [0.385629, 0.08407, 2.048951], [0.385629, 0.08407, 10.244754], [0.385629, 0.08407, 18.440557], [2.489871, 2.95957, 2.048951], [2.489871, 2.95957, 10.244754], [2.489871, 2.95957, 18.440557], [1.230827, 1.645283, 4.386641], [1.230827, 1.645283, 12.582444], [1.230827, 1.645283, 20.778247], [4.106327, 1.230217, 3.809162], [4.106327, 1.230217, 12.004965], [4.106327, 1.230217, 20.200768], [1.644673, 4.520783, 4.386641], [1.644673, 4.520783, 12.582444], [1.644673, 4.520783, 20.778247], [4.520173, 4.105717, 3.809162], [4.520173, 4.105717, 12.004965], [4.520173, 4.105717, 20.200768], [5.365371, 5.66693, 6.146852], [5.365371, 5.66693, 14.342655], [3.261129, 2.79143, 6.146852], [3.261129, 2.79143, 14.342655], [3.261129, 2.79143, 22.538458], [0.0, 0.0, 0.0], [0.0, 5.751, 8.195803], [0.0, 5.751, 16.391606], [2.8755, 2.8755, 8.195803], [2.8755, 2.8755, 16.391606], [0.0, 5.751, 4.097901], [0.0, 5.751, 12.293704], [0.0, 5.751, 20.489507], [2.8755, 2.8755, 4.097901], [2.8755, 2.8755, 12.293704], [2.8755, 2.8755, 20.489507], [2.903399, 5.600752, 2.048951], [2.903399, 5.600752, 10.244754], [2.903399, 5.600752, 18.440557], [5.723101, 2.725252, 2.048951], [5.723101, 2.725252, 10.244754], [5.723101, 2.725252, 18.440557], [2.847601, 0.150248, 6.146852], [2.847601, 0.150248, 14.342655], [0.027899, 3.025748, 6.146852], [0.027899, 3.025748, 14.342655], [0.027899, 3.025748, 22.538458], [1.103543, 1.761484, 23.95927], [1.100258, 1.774703, 31.97655], [1.096973, 1.787922, 39.99383], [3.892108, 1.049727, 25.044232], [3.888823, 1.062946, 33.061512], [3.885538, 1.076165, 41.078792], [3.89293, 1.046422, 0.501454], [1.857249, 4.707883, 24.041324], [1.853964, 4.721102, 32.058604], [1.850679, 4.734321, 40.075884], [4.645814, 3.996126, 25.126287], [4.642529, 4.009345, 33.143567], [4.639244, 4.022564, 41.160847], [4.646636, 3.992821, 0.583509], [0.787665, 0.237011, 26.55271], [0.78438, 0.25023, 34.56999], [0.781095, 0.263449, 42.58727], [2.152134, 3.24122, 26.578503], [2.148849, 3.254439, 34.595783], [2.145564, 3.267658, 42.613063], [1.145594, 1.782164, 29.090333], [1.142309, 1.795383, 37.107613], [1.139024, 1.808602, 45.124893], [3.875026, 1.088803, 28.077876], [3.871741, 1.102022, 36.095156], [3.868456, 1.115241, 44.112436], [1.871046, 4.682026, 29.024961], [1.867761, 4.695245, 37.042241], [1.864476, 4.708464, 45.059521], [4.600477, 3.988665, 28.012503], [4.597192, 4.001884, 36.029783], [4.593907, 4.015103, 44.047063], [4.961692, 5.520599, 22.532847], [4.958407, 5.533818, 30.550127], [4.955122, 5.547037, 38.567407], [4.951837, 5.560256, 46.584687], [3.593938, 2.529609, 30.524334], [3.590653, 2.542828, 38.541614], [3.587368, 2.556047, 46.558894], [-0.000822, 5.754305, 24.542778], [-0.004107, 5.767524, 32.560058], [-0.007392, 5.780743, 40.577338], [2.874678, 2.878805, 24.542778], [2.871393, 2.892024, 32.560058], [2.868108, 2.905243, 40.577338], [2.8755, 2.8755, -0.0], [-0.002464, 5.760915, 28.551418], [-0.005749, 5.774134, 36.568698], [-0.009034, 5.787353, 44.585978], [2.873036, 2.885415, 28.551418], [2.869751, 2.898634, 36.568698], [2.866466, 2.911853, 44.585978], [2.935383, 5.452958, 26.567324], [2.932098, 5.466177, 34.584604], [2.928813, 5.479396, 42.601884], [5.680486, 2.663148, 26.570152], [5.677201, 2.676367, 34.587432], [5.673916, 2.689586, 42.604712], [2.813973, 0.304652, 22.518233], [2.810688, 0.317871, 30.535513], [2.807403, 0.33109, 38.552793], [2.804118, 0.344309, 46.570073], [0.065585, 3.107681, 30.532685], [0.0623, 3.1209, 38.549965], [0.059015, 3.134119, 46.567245]]}, "structure_after_relaxing_A": {"symbols": ["O", "O", "O", "O", "O", "O", "O", "O", "O", "O", "O", "O", "O", "O", "O", "O", "O", "O", "O", "O", "O", "O", "O", "O", "O", "O", "O", "O", "O", "O", "O", "O", "O", "Hf", "Hf", "Hf", "Hf", "Hf", "Hf", "Hf", "Hf", "Hf", "Hf", "Hf", "Sr", "Sr", "Sr", "Sr", "Sr", "Sr", "Sr", "Sr", "Sr", "Sr", "Sr", "O", "O", "O", "O", "O", "O", "O", "O", "O", "O", "O", "O", "O", "O", "O", "O", "O", "O", "O", "O", "O", "O", "O", "O", "O", "O", "O", "O", "O", "O", "O", "O", "O", "O", "O", "O", "O", "O", "O", "In", "In", "In", "In", "In", "In", "In", "In", "In", "In", "Sc", "Sc", "Sc", "Y", "Y", "Y", "Bi", "Bi", "Bi", "Y", "Y", "Y", "Y", "Bi", "Bi", "Bi"], "cell": [[5.751, 0.0, 0.0], [0.0, 5.751, 0.0], [-0.010676, 0.042962, 48.594618]], "positions": [[1.12643, 1.726113, 48.081286], [1.230827, 1.645283, 7.907064], [1.239654, 1.63766, 16.104983], [4.106327, 1.230217, 8.484542], [4.120741, 1.25082, 16.69048], [1.769294, 4.754979, 48.119614], [1.644673, 4.520783, 7.907064], [1.631299, 4.512069, 16.080796], [4.520173, 4.105717, 8.484542], [4.503361, 4.122453, 16.675844], [0.398691, 0.107297, 2.025454], [0.385629, 0.08407, 10.244754], [0.415885, 0.065398, 18.445637], [2.452358, 2.999466, 2.073001], [2.489871, 2.95957, 10.244754], [2.453312, 3.001853, 18.448879], [1.233438, 1.630154, 4.392939], [1.230827, 1.645283, 12.582444], [1.295449, 1.616163, 20.834845], [4.109287, 1.227658, 3.807288], [4.106327, 1.230217, 12.004965], [4.150427, 1.26934, 20.083857], [1.631551, 4.511798, 4.402948], [1.644673, 4.520783, 12.582444], [1.741953, 4.618226, 20.950076], [4.518226, 4.10447, 3.815864], [4.520173, 4.105717, 12.004965], [4.573564, 4.094966, 20.120068], [5.361449, 5.669636, 6.145416], [5.365371, 5.66693, 14.342655], [3.26008, 2.788361, 6.147542], [3.261129, 2.79143, 14.342655], [3.412205, 2.566154, 22.448677], [-0.046954, -0.017728, -0.008555], [0.0, 5.751, 8.195803], [0.003104, 5.7475, 16.395713], [2.8755, 2.8755, 8.195803], [2.869312, 2.882222, 16.394426], [-0.003671, 5.739486, 4.104029], [0.0, 5.751, 12.293704], [-0.026819, 5.776977, 20.499606], [2.86839, 2.868798, 4.090478], [2.8755, 2.8755, 12.293704], [2.917622, 2.915818, 20.495346], [2.882163, 5.574575, 2.072917], [2.903399, 5.600752, 10.244754], [2.908092, 5.617171, 18.430863], [5.726218, 2.681394, 2.109664], [5.723101, 2.725252, 10.244754], [5.714811, 2.711439, 18.397285], [2.844805, 0.149536, 6.150236], [2.847601, 0.150248, 14.342655], [0.024631, 3.02006, 6.152556], [0.027899, 3.025748, 14.342655], [0.060898, 3.12421, 22.520593], [1.244609, 1.611498, 23.937538], [1.100258, 1.774703, 31.97655], [1.107444, 1.785336, 39.985134], [3.906215, 1.004082, 24.973956], [3.888823, 1.062946, 33.061512], [3.906648, 1.093429, 41.096116], [4.014774, 1.059944, 0.285506], [1.841386, 4.655638, 24.03007], [1.853964, 4.721102, 32.058604], [1.851399, 4.73226, 40.067285], [4.682067, 3.949828, 25.0417], [4.642529, 4.009345, 33.143567], [4.634807, 4.03624, 41.173668], [4.769065, 3.951145, 0.275854], [0.78801, 0.214668, 26.564538], [0.78438, 0.25023, 34.56999], [0.809804, 0.270139, 42.57992], [2.155995, 3.238585, 26.573881], [2.148849, 3.254439, 34.595783], [2.14906, 3.275117, 42.616525], [1.151066, 1.774032, 29.092733], [1.142309, 1.795383, 37.107613], [1.193874, 1.779856, 45.172984], [3.87193, 1.085292, 28.048066], [3.871741, 1.102022, 36.095156], [3.910328, 1.12839, 44.121121], [1.863929, 4.665906, 29.036747], [1.867761, 4.695245, 37.042241], [1.908193, 4.727651, 45.063981], [4.596151, 3.989887, 27.973527], [4.597192, 4.001884, 36.029783], [4.614339, 4.026058, 44.056331], [5.022072, 5.606471, 22.453353], [4.954703, 5.53137, 30.543928], [4.955122, 5.547037, 38.567407], [5.025833, 5.601148, 46.587513], [3.598087, 2.525727, 30.517449], [3.590653, 2.542828, 38.541614], [3.573969, 2.589864, 46.541605], [0.025123, 5.754513, 24.534306], [-0.004107, 5.767524, 32.560058], [0.003891, 5.783862, 40.578089], [2.858651, 2.853489, 24.53175], [2.871393, 2.892024, 32.560058], [2.867108, 2.909508, 40.580955], [2.913996, 2.9107, -0.000999], [-0.006587, 5.758844, 28.546703], [-0.005749, 5.774134, 36.568698], [0.036653, 5.78857, 44.573508], [2.87633, 2.882176, 28.545234], [2.869751, 2.898634, 36.568698], [2.857038, 2.920897, 44.58332], [2.933004, 5.450575, 26.535794], [2.932098, 5.466177, 34.584604], [2.957166, 5.486018, 42.619586], [5.688328, 2.670432, 26.546152], [5.677201, 2.676367, 34.587432], [5.661033, 2.69403, 42.610083], [2.777012, 0.333136, 22.602814], [2.805925, 0.314433, 30.531845], [2.807403, 0.33109, 38.552793], [2.822126, 0.377751, 46.574116], [0.075161, 3.105452, 30.528713], [0.0623, 3.1209, 38.549965], [0.02517, 3.117256, 46.635867]]}}, "run_times": ["r²SCAN relaxation of a strained layer in the DFT code, 4 runs (20 atoms): 41 to 82 s each on 16 vCPUs (AMD EPYC).", "r²SCAN bands and permittivity of a strained layer in the DFT code, 2 runs (20 atoms): 69 to 142 s each on 16 vCPUs (AMD EPYC).", "r²SCAN, HSE06, dielectric-dependent hybrid and spin–orbit levels of a strained layer in the DFT code, 2 runs (20 atoms): 639 to 764 s each on 16 vCPUs (Intel Xeon).", "r²SCAN relaxation of the superlattice (120 atoms): 235 s on 16 vCPUs (AMD EPYC)."]}